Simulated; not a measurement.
{"formula": "MgSi16O32", "space_group": "P2/m", "property": "effective masses", "method": {"name": "r²SCAN without spin–orbit coupling or phonons, as the bare bands' conductivity masses, averaged over each edge's carriers at 300 K", "program": "The DFT code and BoltzTraP2 26.3.1", "known_error": "We have no test on bands as narrow as its holes', whose masses depend strongly on the functional, and whose real carriers often hop as small polarons, while in our tests the electrons' masses of 12 semiconductors were 8% off HSE06's."}, "notes": ["A carrier's mass is the harmonic mean over directions.", "The distance to the next band is the least at one k-point, among the states within 0.1 eV of the edge.", "A density-of-states mass gives the effective density of states at 300 K, and can lie under the conductivity mass where a band isn't parabolic.", "Coordinates of k are in the reciprocal axes of the conventional cell.", "The remaining notes are on the crystal's structure and ground state.", "The gap in r²SCAN is typically 20 to 30% too narrow, by our tests."], "structure": {"cell": {"a": 9.867, "b": 8.345, "c": 10.042, "beta": 90.14}, "sites": [["Mg", "1a", 0, 0, 0], ["Si", "4o", 0.1383, 0.1877, 0.6545], ["Si", "4o", 0.1558, 0.3127, 0.3689], ["Si", "4o", 0.3451, 0.3128, 0.8671], ["Si", "4o", 0.3637, 0.1878, 0.1556], ["O", "2m", 0.1714, 0, 0.6365], ["O", "2m", 0.3323, 0, 0.1365], ["O", "2n", 0.1258, 0.5, 0.344], ["O", "2n", 0.3748, 0.5, 0.8424], ["O", "4o", 0.0233, 0.2104, 0.3274], ["O", "4o", 0.1899, 0.284, 0.5245], ["O", "4o", 0.2144, 0.2575, 0.7835], ["O", "4o", 0.2833, 0.2561, 0.282], ["O", "4o", 0.3166, 0.284, 0.0237], ["O", "4o", 0.4755, 0.2105, 0.8202]], "relaxed_in": "r²SCAN", "starting_structure": "a calculated one from the Materials Project"}, "values": {"electron_mass_mₑ": 1.4, "electron_masses_by_direction_mₑ": {"along b": 0.96, "at 4° from [10−1]": 1.4, "at 3° from [101]": 2.3}, "electron_density_of_states_mass_mₑ": 1.4, "effective_density_of_conduction_states_at_300_K_per_cm3": 4.3e+19, "conduction_bottom_at": "zone-boundary point k = (0, 0, 0.5)", "distance_to_the_next_conduction_band_eV": 0.22, "hole_mass_mₑ": 23, "hole_masses_by_direction_mₑ": {"at 2° from c": 19, "at 2° from the normal to the bc plane": 22, "along b": 30}, "hole_density_of_states_mass_mₑ": 9.3, "effective_density_of_valence_states_at_300_K_per_cm3": 7.1e+20, "valence_top_at": "zone-boundary point k = (0.5, 0.5, −0.5)", "distance_to_the_next_valence_band_eV": "over 3"}, "ground_state": {"method": "r²SCAN", "program": "dft", "energy_above_hull_meV_per_atom": 87, "magnetic_order": "none"}, "notes_on_the_results": {"notes": ["Holes, whose edge lies at the zone-boundary point k = (0.5, 0.5, −0.5): 19.3 mₑ at 2° from c, 21.8 at 2° from the normal to the bc plane and 29.5 along b, with a harmonic mean of 22.8. Their density-of-states mass, with all bands and valleys, is 9.29 mₑ. At the edge's own wavevector, the next band lies 4.05 eV lower. Among the states within 0.1 eV of the edge, that vertical distance falls to about 3.76 eV."]}, "run_times": {"this_property": ["r²SCAN single point with band energies, 5 runs (49 atoms, 18 k-points): from 38 s (bands at 24 k-points) to 1.7 min (bands at 320 k-points) on 16 vCPUs, summing to 6.1 min.", "BoltzTraP2, band interpolation and Boltzmann transport (49 atoms, 4 bands, 378 irreducible k-points): 4 s on 4 vCPUs (Intel Xeon).", "Together these used 98 vCPU-minutes."]}}